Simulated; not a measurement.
{"formula": "Sb2Se3", "space_group": "Pnma", "property": "a calculation that gave no result", "of": {"calculation": "a search for hops corrected in HSE06", "settings": {"ion": "Se", "by": "vacancy", "directions": 1}}, "method": {"name": "a search for hops corrected in HSE06, for the crystal as relaxed in r²SCAN+rVV10", "program": "dft"}, "notes": ["The remaining notes are on the crystal's structure and ground state.", "Without spin–orbit coupling, a narrow gap in r²SCAN+rVV10 of a compound of Sb, Te, Hg or Tl can be too wide as well as too narrow."], "structure": {"cell": {"a": 12.011, "b": 3.989, "c": 11.603}, "sites": [["Sb", "4c", 0.0302, 0.25, 0.1709], ["Sb", "4c", 0.3552, 0.25, 0.9615], ["Se", "4c", 0.0531, 0.25, 0.6287], ["Se", "4c", 0.2104, 0.25, 0.306], ["Se", "4c", 0.3721, 0.25, 0.5542]], "relaxed_in": "r²SCAN+rVV10", "starting_structure": "a measured one from the Crystallography Open Database"}, "ground_state": {"method": "r²SCAN+rVV10", "program": "dft", "energy_above_hull_meV_per_atom": 0, "magnetic_order": "none"}, "notes_on_the_results": {"notes": ["No barrier is given for Se by vacancies, since HSE06's saddle wasn't reached in 10 steps. The search ran in the learned potential PET-MAD, in a supercell of 60 atoms that repeats every 11.6 Å, with the crystal's lattice held. The vacancy is made by removing Se²⁻, against a uniform background charge. The lattice is r²SCAN+rVV10's, and HSE06's own could give another barrier. Nothing is added to HSE06 for the dispersion forces that the ground state's method has. r²SCAN+rVV10 by the DFT code ran first, and put the saddle that seems to limit the path at 0.66 eV, with no correction for the cell's size. That isn't HSE06's value. As the potential relaxes it in this supercell, without DFT, the vacancy is lowest at Se2. It is 0.01 eV higher at Se3 and 0.34 eV higher at Se1. In HSE06, Se2 is the lowest, and Se3 is 0.14 eV higher and Se1 is 0.80 eV higher. Energies are counted from the vacancy's lowest form, and the potential's values, in the same supercell, are in brackets. Those come from structures that the potential relaxed and DFT didn't. The vacancy's hops calculated in HSE06 are one from Se2 to Se3, of 3.67 Å, with its saddle at 0.65 eV (0.66); one from Se2 to Se1, of 3.82 Å, at 0.80 eV (0.76); one from Se3 to Se3, of 3.99 Å along b, at 1.63 eV (0.97). DFT's steps broke off before they had settled the saddle at 1.63 eV, so that energy is only the last step's, and is no result. The potential's own energies, on structures that it relaxed and DFT didn't, give 0.66 eV in this supercell. Taken as they stand, DFT's give a path along b at 0.65 eV. That figure comes from a run that broke down, so it is no result. In the supercell the potential has 0.66 eV for the saddle that limits its own easiest path, and on the same structures, with no atom moved, a second potential, PET-OMat, has 0.62 eV."]}, "run_times": {"this_calculation": ["HSE06 single point, 27 runs: from 18 s (20 atoms, 6 k-points) to 2.4 min (59 atoms, 1 k-point, charged cell) on 16 vCPUs, summing to 45 min.", "r²SCAN+rVV10 single point, 29 runs: from 17 s (20 atoms, 6 k-points) to 75 s (59 atoms, 1 k-point, charged cell) on 4 vCPUs, summing to 24 min.", "The learned potential PET-MAD, relaxations and nudged elastic bands for a vacancy's hops (59 atoms, at least 8 paths, minima and saddles relaxed again with 239 atoms): 5.7 min on 16 vCPUs (AMD EPYC).", "The learned potential PET-MAD, finite-difference Hessian to precondition DFT's steps, 6 runs (59 atoms): 31 to 43 s each on 4 vCPUs, summing to 3.7 min.", "Together these used 15 vCPU-hours."]}}